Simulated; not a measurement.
{"formula": "NaCr2RhO8", "space_group": "C2/m", "property": "band gap", "method": {"name": "HSE06, without phonons or spin–orbit coupling, but for the values that name the coupling", "program": "dft", "known_error": "In our tests on eight compounds of Cr, Fe, Co or Ni without moments, HSE06's gap was always wider than the measured one, by 0.5 to 2.3 eV, about as much as it lay above plain r²SCAN's."}, "notes": ["In our tests on eight semiconductors of Ru or Ir, HSE06's gaps were 0.3 eV wider than measured on average, and r²SCAN's were the nearer in six.", "HSE06's band edges were sought on its k-mesh, at points where the ground state's bands lie at or near their edges, and where its own levels pointed to a narrower gap. So a place that symmetry doesn't fix is usually taken from those bands, and is only rough.", "Coordinates of k are in the reciprocal axes of the conventional cell."], "structure": {"cell": {"a": 8.412, "b": 5.505, "c": 6.837, "beta": 90.74}, "sites": [["Na", "2a", 0, 0, 0], ["Cr", "4i", 0.3619, 0, 0.724], ["Rh", "2c", 0, 0, 0.5], ["O", "4i", 0.2302, 0, 0.5447], ["O", "4i", 0.2794, 0, 0.9312], ["O", "8j", 0.0235, 0.2484, 0.2896]], "relaxed_in": "r²SCAN", "starting_structure": "a calculated one from the Open Quantum Materials Database"}, "values": {"band_gap_eV": 2.1, "gap_type": "indirect", "valence_top_at": "zone-boundary point k = (0.5, 0.5, −0.5)", "conduction_bottom_at": "near k = (0.46, 0, 0.15)", "least_direct_gap_eV": 2.32, "least_direct_gap_at": "near k = (0.53, 0, 0.18)", "band_gap_with_spin_orbit_eV": 2.1}, "ground_state": {"method": "r²SCAN", "program": "dft", "energy_above_hull_meV_per_atom": 0, "band_gap_eV": 0.93, "magnetic_order": "none"}, "notes_on_the_results": {"notes": ["Spin–orbit coupling doesn't change the gap in r²SCAN on this structure, and so is taken not to change HSE06's."]}, "run_times": {"this_property": ["HSE06 single point with band energies (12 atoms, 108 k-points, bands at 8 k-points): 23 s on 16 vCPUs (Intel Xeon).", "r²SCAN+SOC single point with band energies (12 atoms, 96 k-points, with a search for the band edges over many further k-points): 8 s on 16 vCPUs (AMD EPYC).", "Together these used 8.3 vCPU-minutes.", "Of these, the runs added for a study of the band edges with spin–orbit coupling (methods run: r²SCAN+SOC) used 2.1 vCPU-minutes.", "A calculation may also rest on runs that weren't added for it."]}}